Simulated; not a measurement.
{"formula": "Ga2Te3", "space_group": "Cc", "property": "point defect", "of": {"defect": "Mg on Ga's site", "site": ["Ga", "4a", 0, 0.0866, 0]}, "method": {"name": "HSE06 supercell at one k-point, with the atoms held where r²SCAN+rVV10 left them after a search in PBEsol, and corrected for its size", "program": "VASP 6.6.1, with our DFT code for the band gap and the permittivities, and pydefect 0.10.1 for the correction", "known_error": "Only two deep acceptors' levels were checked, which were 0.06 and 0.13 eV deeper than measured."}, "notes": ["Only the nearest neighbours are listed, so longer bonds may be left out.", "A shallow level's depth isn't the hybrid's own, since the model takes its mass and permittivity from the study in r²SCAN.", "The remaining notes are on the crystal's structure and ground state.", "Without spin–orbit coupling, a narrow gap in r²SCAN+rVV10 of a compound of Sb, Te, Hg or Tl can be too wide as well as too narrow.", "With spin–orbit coupling a gap in r²SCAN+rVV10 is usually too narrow, so it needn't be nearer the real one than the gap without."], "caution": "Some of these results are doubtful; see the notes after them.", "structure": {"cell": {"a": 7.231, "b": 12.634, "c": 7.21, "beta": 108.83}, "sites": [["Ga", "4a", 0, 0.0866, 0], ["Ga", "4a", 0.0283, 0.2497, 0.5032], ["Te", "4a", 0.1275, 0.4176, 0.3581], ["Te", "4a", 0.1384, 0.2637, 0.8915], ["Te", "4a", 0.1697, 0.0772, 0.3873]], "relaxed_in": "r²SCAN+rVV10", "starting_structure": "a calculated one from the Materials Project"}, "values": {"host_band_gap_eV": 1.35, "stable_charges": [0, -1], "transition_levels": [{"charges": "0/-1", "above_valence_band_eV": 0.03, "below_conduction_band_eV": 1.32, "kind": "shallow acceptor"}]}, "ground_state": {"method": "r²SCAN+rVV10", "program": "our DFT code", "energy_above_hull_meV_per_atom": 0, "magnetic_order": "none"}, "notes_on_the_results": {"notes": ["Charges from +1 to −1 were calculated, in a supercell of 50 atoms whose images lie 11.7 Å apart. There, at one mean-value k-point, away from Γ, VASP relaxed nine defect structures with PBEsol, and then, with r²SCAN+rVV10, the best at each charge that the defect held. A relaxation stops, often at its first step in the second functional, once it is predicted to gain under 4 meV more in the first or 8 meV in the second, and that gain is counted. One that runs out of steps may have up to 50 meV left. The size correction (after Kumagai and Oba) uses a static permittivity of 12.0 to 15.3 by axis. Of two sites it is on the one that is lowest at a charge of −1, by 0.06 eV in PBEsol. Its other charges were started only there, and on another site its levels may differ.", "VASP then ran HSE06 on two of the defect's structures and on the perfect cell, with the atoms held. Those are the states that were stable in r²SCAN or might become so, and the hybrid hasn't tested any other charge. The valence-band top is the perfect cell's highest level, moved by r²SCAN's step from its k-point to the true top, and the gap of 1.3 eV is HSE06's by our DFT code. These values leave out spin–orbit coupling, which narrows the ground state's gap by 0.16 eV.", "As the Fermi level rises through the gap, the defect's charge goes from 0 to −1. (0/−1) is shallow: no deeper state of its hole was found, and a hydrogen-like model with a calculated band mass of 0.34 free-electron masses binds it by roughly 0.027 eV. No positive state was found to be stable in the gap.", "Counting from the valence-band top, the study from r²SCAN+rVV10's energies, in the same gap, has (0/−1) shallow, about 0.027 eV from the valence-band top by a hydrogen-like model.", "At a charge of −1, it has 4 Te at 2.70 to 2.80 Å, where Ga had 4 Te at 2.55 to 2.67 Å.", "In HSE06 some of the charge is in a band at a charge of 0, so that state is left out.", "These further numbers aren't settled. A state at a charge of 0 isn't counted, since some of the charge is in a band. If it is counted, then by HSE06's own states, at 0 and −1, (0/−1) lies 0.00 eV above the valence-band top. The energy of so spread a hole depends on the cell. At its one k-point, the perfect crystal's highest filled level lies 0.31 eV below the valence-band top, and the hole gains up to 0.08 eV by exchange with itself."]}, "run_times": {"this_property": ["Our DFT code, r²SCAN single point, 2 runs (10 atoms): 14 s (36 k-points) and 27 s (5×5×5 k-mesh) on 4 vCPUs (AMD EPYC).", "Our DFT code, r²SCAN single point with band energies (10 atoms, 36 k-points, bands at 79 k-points): 18 s on 16 vCPUs (AMD EPYC).", "Our DFT code, r²SCAN single point with band energies, 3 runs (10 atoms): from 18 s (4×4×4 k-mesh, bands at 4 k-points) to 26 s (36 k-points, bands at 46 k-points) on 4 vCPUs (AMD EPYC), summing to 68 s.", "Our DFT code, HSE06 single point with band energies (10 atoms, 60 k-points, bands at 5 k-points): 5.0 min on 16 vCPUs (AMD EPYC).", "Our DFT code, r²SCAN DFPT Γ-point phonons, permittivity and Born charges with their ground state (10 atoms, 80 k-points, 6×6×6 k-mesh for the density and further k-points of its own for the field's response): 3.9 min on 16 vCPUs (AMD EPYC).", "pydefect, finite-size charge corrections, 9 runs: 2 to 3 s each on 4 vCPUs (AMD EPYC), summing to 25 s.", "Its runs, timed or not, include those on the perfect crystal, and the semilocal search for the defect's structures."]}}